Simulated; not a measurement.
{"formula": "Sr3CoON2", "space_group": "P4/mmm", "property": "electronic permittivity and Born charges", "method": {"name": "HSE06 perturbation theory, with the ions held, on the structure from r²SCAN, in its magnetic order and averaged over that order's domains", "program": "dft", "known_error": "In our tests of HSE06 on 15 magnetic insulators, beside four in which it gave no value or didn't finish, the electronic permittivity was typically 6% from the measured one, and no crystal's mean error was much over 10%, except in two compounds of Eu, whose values were 20 and 51% too high."}, "notes": ["The indices and the reflectance, at normal incidence, hold well below the gap and above the vibrations, and the polarisability is by Clausius and Mossotti's relation. A single permittivity is a mean over directions, and the single index and the reflectance follow from the mean electronic permittivity. The principal indices are listed lowest first, and the birefringence is their spread.", "Tensors have x along a and y in the plane of a and b, and a Born tensor is that of the atom at its site's listed position, with a row for each direction of the field. An element's sites are numbered in the structure's order.", "The structure's stability wasn't tested in HSE06.", "The remaining notes are on the crystal's structure and ground state.", "r²SCAN can choose the wrong magnetic order, or give one to a crystal that really has none."], "caution": "Some of these results are doubtful; see the notes after them.", "structure": {"cell": {"a": 3.778, "c": 8.894}, "sites": [["Sr", "1a", 0, 0, 0], ["Sr", "2h", 0.5, 0.5, 0.2824], ["Co", "1b", 0, 0, 0.5], ["O", "1c", 0.5, 0.5, 0], ["N", "2g", 0, 0, 0.3006]], "relaxed_in": "r²SCAN", "starting_structure": "a calculated one, made by putting other elements into a structure from the Materials Project or the Crystallography Open Database and relaxing it with the learned potential PET-OMat"}, "values": {"electronic_permittivity": 4.99, "refractive_index": 2.23, "principal_refractive_indices": [2.209, 2.209, 2.281], "birefringence": 0.072, "reflectance_below_the_gap": 0.146, "electronic_polarisability_Å3_per_formula_unit": 17.3, "electronic_permittivity_tensor": [[4.88, 0, 0], [0, 4.88, 0], [0, 0, 5.2]], "born_charges_e": [{"site": "Sr1", "mean": 2.8, "tensor": [[2.36, 0, 0], [0, 2.36, 0], [0, 0, 3.66]]}, {"site": "Sr2", "mean": 2.37, "tensor": [[2.56, 0, 0], [0, 2.56, 0], [0, 0, 2.0]]}, {"site": "Co", "mean": 0.24, "tensor": [[-0.76, 0, 0], [0, -0.76, 0], [0, 0, 2.24]]}, {"site": "O", "mean": -2.67, "tensor": [[-2.28, 0, 0], [0, -2.28, 0], [0, 0, -3.44]]}, {"site": "N", "mean": -2.56, "tensor": [[-2.22, 0, 0], [0, -2.22, 0], [0, 0, -3.23]]}]}, "ground_state": {"method": "r²SCAN", "program": "dft", "energy_above_hull_meV_per_atom": 8, "magnetic_order": "antiferromagnetic"}, "notes_on_the_results": {"notes": ["Those differ slightly, which adds to the error of any difference between the runs, and can by itself fail a check.", "The field's k-mesh was a little too coarse. So HSE06's response is corrected by half of the change that PBEsol+U shows from that mesh to a converged one, since HSE06's electronic permittivity changed by about that share in our tests. Uncorrected, the mean electronic permittivity is 4.92.", "Where the gap without exact exchange is narrow or closed, as it is here, HSE06's electronic permittivity can be far off.", "The remaining notes are on the crystal's structure and ground state.", "Without a U, the gap in r²SCAN of a compound with moments on an open d shell can be several times too narrow."]}, "run_times": {"this_property": ["HSE06 single point (14 atoms, 32 k-points, spin-polarised): 27 s on 16 vCPUs (AMD EPYC).", "HSE06 DFPT permittivity and Born charges with their ground state (14 atoms, 32 k-points, spin-polarised): 31 min on 32 vCPUs (AMD EPYC).", "PBEsol+U single point, 5 runs (14 atoms, spin-polarised): from 5 s (24 k-points, light settings) to 13 s (40 k-points) on 4 vCPUs (AMD EPYC), summing to 47 s.", "PBEsol+U search for the lowest filling of the orbitals, 2 runs (14 atoms, 12 k-points, spin-polarised, light settings): 4 to 8 s each on 4 vCPUs (AMD EPYC).", "PBEsol+U single point with band energies, 2 runs (14 atoms, 150 k-points, spin-polarised): 17 s (bands at 26 k-points) and 19 s (bands at 65 k-points) on 16 vCPUs (AMD EPYC).", "PBEsol+U DFPT permittivity and Born charges with their ground state (14 atoms, 32 k-points, spin-polarised): 81 s on 16 vCPUs (AMD EPYC).", "PBEsol+U DFPT permittivity and Born charges with their ground state (14 atoms, 80 k-points, further k-points of its own for the field's response, spin-polarised): 1.9 min on 16 vCPUs (AMD EPYC).", "Together these used 18 vCPU-hours."]}}